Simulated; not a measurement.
{"formula": "Mn2B", "space_group": "I4/mcm", "property": "relaxed structure and ground state", "method": {"name": "LAK", "program": "VASP 6.6.1", "in_general": "The crystal is relaxed with density functional theory in VASP, a plane-wave PAW code, using LAK, a meta-GGA functional, with spin. DFT starts from a learned potential's guess (PET-MAD or PET-OMat) where that lies near the starting structure, and from the starting structure too where the guess goes far. A few collinear magnetic orders are tried wherever a moment survives, and the relaxation keeps the starting symmetry unless such an order lowers it. All this is at 0 K, for perfectly ordered crystals, without zero-point energy, spin–orbit coupling, a Hubbard U or long-range dispersion forces. VASP gives the energies, forces and stresses, and our own optimiser moves the atoms and the cell, with the stress corrected for the finite cutoff."}, "structure": {"cell": {"a": 5.345, "c": 4.351}, "sites": [["Mn", "8h", 0.1644, 0.6644, 0], ["B", "4a", 0, 0, 0.25]], "relaxed_in": "LAK", "starting_structure": "a measured one from the Crystallography Open Database", "before_relaxation": {"space_group": "I4/mcm", "cell": {"a": 5.148, "c": 4.208}, "sites": [["Mn", "8h", 0.163, 0.663, 0], ["B", "4a", 0, 0, 0.25]]}}, "values": {"volume_Å3_per_atom": 10.36, "density_g_per_cm3": 6.45, "formation_energy_eV_per_atom": -0.068, "band_gap_eV": 0.0, "magnetic_order": "antiferromagnetic", "net_spin_moment_μB_per_formula_unit": 0.0, "largest_atomic_spin_moment_μB": 2.89}, "measured": ["Measured at an unlisted temperature: a = 5.148 Å and c = 4.208 Å (Acta Chemica Scandinavica, 1950; COD 1511237). The relaxed volume is 11.5% larger. In the measured cell, the relaxed fractional coordinates put every atom within 0.01 Å of its measured place."], "notes_on_the_results": {"notes": ["Relaxed Mn₂B: space group I4/mcm, 6 atoms in the primitive cell, 10.36 Å³ per atom, 6.45 g/cm³", "Neighbours: Mn has 4 B at 2.27 Å and 11 Mn at 2.48 to 2.82 Å. B has 2 B at 2.18 Å and 8 Mn at 2.27 Å.", "Formation energy: −0.068 eV per atom, from antiferromagnetic δ-Mn (space group Im-3m, not its usual form) and α-rhombohedral B (space group R-3m).", "Magnetism: antiferromagnetic, with no net moment. Spins are opposed in all of the Mn–Mn pairs at 2.48 Å and in all at 2.53 Å. The spins form alternating (100) layers, 0.9 to 1.8 Å apart. The moments within atomic spheres, whose radii are about 0.4 of each atom's shortest bond and so grow with it, are Mn ±2.89 μB.", "This is the lowest state found from nine collinear starts. On the structure relaxed from parallel spins, rougher runs with fewer k-points give the states these energies in meV per Mn, by the share of Mn–Mn pairs that are opposed: 1/3 at 2.56 Å and none at 2.87 Å, −52; this order (all at 2.56 Å and half at 2.87 Å), −43; 1/3 at 2.56 Å and half at 2.87 Å, −40; parallel, 0. With each relaxed and with the full k-points, this state lies 78 meV per Mn below parallel spins. The order that is lowest in the list ends 15.6 meV per Mn above this one. The list leaves out further states, from +12.7 up.", "This order strains the crystal by up to 0.8% and shifts atoms by up to 0.05 Å, which is averaged out in the structure above.", "Band gap (LAK): none, so it is a metal. The density of states at the Fermi level, averaged over about 0.1 eV, is 0.30 per eV per atom."]}, "run_times": {"this_calculation": ["VASP, LAK single point, 13 runs (spin-polarised): from 82 s (6 atoms, 5×5×5 k-mesh, light settings) to 10 min (12 atoms, 180 k-points, light settings) on 4 vCPUs, summing to 52 min.", "VASP, LAK single point, 3 runs (spin-polarised): from 3.1 min (6 atoms, 9×9×9 k-mesh) to 9.2 min (12 atoms, 360 k-points) on 16 vCPUs (AMD EPYC), summing to 20 min.", "The learned potential PET-OMat, finite-difference Hessian to precondition DFT's relaxation, 7 runs: from 6 s (6 atoms) to 11 s (12 atoms) on 4 vCPUs (AMD EPYC), summing to 61 s.", "VASP, LAK relaxation, 7 runs (spin-polarised): from 3.7 min (6 atoms, 7×7×7 k-mesh, 4 steps) to 23 min (12 atoms, 144 k-points, 5 steps) on 16 vCPUs, summing to 1.8 h.", "VASP, LAK single point with band energies (6 atoms, 9×9×9 k-mesh, bands at 280 k-points, spin-polarised): 5.9 min on 16 vCPUs (AMD EPYC).", "Together these used 40 vCPU-hours."]}}